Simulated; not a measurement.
{"formula": "RbCr5S8", "space_group": "C2/m", "property": "altermagnetism and spin splitting", "method": {"name": "r²SCAN", "program": "dft", "known_error": "Its classing of a given order agreed with a second analysis for all 137 antiferromagnets in our tests, so it is as sure as the calculated order and structure."}, "notes": ["These values belong to the calculated collinear order, which may well not be the real one, and another order would have others.", "The remaining notes are on the crystal's structure and ground state.", "r²SCAN can choose the wrong magnetic order, or give one to a crystal that really has none."], "caution": "The crystal's structure or ground state is in some doubt; see the notes after the results.", "values": {"is_altermagnet": false, "largest_spin_moment_within_a_sphere_μB": 2.73}, "structure": {"cell": {"a": 18.008, "b": 3.501, "c": 8.736, "beta": 105.38}, "sites": [["Rb", "2a", 0, 0, 0], ["Cr", "2d", 0, 0.5, 0.5], ["Cr", "4i", 0.1607, 0, 0.481], ["Cr", "4i", 0.2051, 0, 0.8331], ["S", "4i", 0.0761, 0, 0.6496], ["S", "4i", 0.2605, 0, 0.3414], ["S", "4i", 0.3281, 0, 0.015], ["S", "4i", 0.4126, 0, 0.6665]], "relaxed_in": "r²SCAN", "starting_structure": "a measured one from the Crystallography Open Database"}, "ground_state": {"method": "r²SCAN", "program": "dft", "energy_above_hull_meV_per_atom": 0, "magnetic_order": "antiferromagnetic"}, "notes_on_the_results": {"notes": ["In the calculated order, spins are opposed in all of the Cr2–Cr3 pairs at 2.97 Å and in none of the Cr3–Cr3 pairs at 3.42 Å. An element's sites are numbered as they come in the structure. The real crystal's pattern can be another.", "It isn't an altermagnet, since a translation takes one spin's atoms to the other's, which makes the two spins' bands the same at every k-point. None of the orders that were searched is one.", "The remaining notes are on the crystal's structure and ground state.", "Without a U, the gap in r²SCAN of a compound with moments on an open d shell can be several times too narrow."]}}